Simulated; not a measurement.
{"fragment": "Al(CH3)3", "formula": "AlC3H9", "face": "Ni₂Al₃(10-11)", "about": "Part of a network of reactions for the thermal atomic layer deposition of Ni2Al3 on itself. The slab was cut from the crystal at rev-vdW-DF2's lattice (a = 4.023, c = 4.895 Å), and is 8.5 Å thick, with its lowest 56% of atoms held and Al outermost. In rev-vdW-DF2 it had the lowest surface energy of 27 endings of 9 low-index faces that aren't polar, each in its smallest cell, at chemical potentials midway between those of the film's equilibria with its two neighbouring solids. In rev-vdW-DF2's tests of this slab with Cl, CO and an adatom, a finer k-mesh than the energies' moved an energy of adsorption by up to 0.01 eV (0.9%), a wider cell (where the site was the same) by 0.01 eV (0.9%), and more held layers by 0.04 eV (2.9%), where the percentages are of those energies' mean size.", "method": "Plane-wave PAW DFT. rev-vdW-DF2 made the structures and vibrations, from starts that learned potentials proposed, and r²SCAN+rVV10, optB88-vdW and RPBE are single points on those structures. optB88-vdW is close kin to rev-vdW-DF2, so their agreement shows little, and RPBE has no dispersion, so it binds large fragments too weakly. A star marks what is adsorbed. Each fragment is alone in its cell on a clean face, where a film that grows is crowded and rough. Energies are electronic, with no zero-point energy unless they say so. The slab is Al60Ni30, with its lowest 50 atoms held, in a cell of 1.21 nm² by 27.5 Å, with a dipole correction. Its k-mesh is 2×2 shifted for structures and 3×3 for energies, which are extrapolated from a Gaussian smearing of 0.2 eV. Each energy had a search for lower electronic states. rev-vdW-DF2's also tested for a magnet, and the other methods have spin only where it found one. Free molecules and solids were relaxed in rev-vdW-DF2 too, in cells and meshes of their own, and each method has one cutoff for them and the slab. Atoms count as bonded within 1.22 times the sum of their covalent radii plus 0.1 Å, and hollows of different stacking aren't told apart. Wavenumbers are with the slab held still, so by the reduced mass the stretch of a bond to one of its atoms is too low, by up to about half where that atom is much the lighter.", "search": "The learned potential PET-MAD relaxed 112 starts, which were made by bringing the free molecule down onto the face, and as that could put its centre on the slab, 48 more that were docked. It then tried 64 changes to the lowest. Another learned potential relaxed 144 more starts. DFT relaxed 5 of the proposed structures.", "known_errors": ["Against 9 binding energies of H, O and small molecules on Ru, Rh and Ir, derived from measurements, the mean absolute error was 0.33 eV (29% of the mean size) in rev-vdW-DF2, 0.49 (43%) in r²SCAN+rVV10, 0.33 (29%) in optB88-vdW and 0.29 (25%) in RPBE. In rev-vdW-DF2, all of them were too strong. RPBE's error is mostly that of NH₃ and two alkanes, which it binds too weakly or not at all. In rev-vdW-DF2, 7 differences between them of over 0.2 eV (0.61 on average) were 25% off, and 100% had the right sign. So rev-vdW-DF2 missed our pass mark (0.2 eV and 25%, with differences under 50% off and 85% right in sign). Trends between faces are barely tested. No measured case had a halogen, a precursor or a large ligand, or was on Mo or a compound.", "In all 26 whole reactions that were checked against tabulated enthalpies (of metal halides, carbonyls and RuO₄), all four methods put the way from the gaseous precursor to the film too far uphill, by a mean 1.6 to 1.9 eV a molecule (47% to 57% of the mean size). Their spread doesn't show this error, and how it's shared among the steps is unknown.", "A random 75 early fragments were searched again, about three times as hard and from another seed. In rev-vdW-DF2 that found a state over 0.1 eV lower (3% of a mean formation energy) in 6 of them, by at most 0.8 eV. The larger ones among them had had about 50 to 65 starts on PET-MAD, where later ones have 112."], "adsorption_energy_eV": {"reaction": "Al(CH3)3(g) → Al(CH3)3*", "rev-vdW-DF2": -1.17, "r²SCAN+rVV10": -1.32, "optB88-vdW": -1.18, "RPBE": -0.38, "range": "0.94 eV, 93% of their mean size (0.15 eV without RPBE)", "signs": "agree"}, "formation_energy_eV": {"reaction": "Al(solid) + 3 CH4(g) → Al(CH3)3* + 1.5 H2(g)", "rev-vdW-DF2": 0.84, "r²SCAN+rVV10": 0.86, "optB88-vdW": 0.65, "RPBE": 1.73, "range": "1.08 eV, 106% of their mean size (0.21 eV without RPBE)", "signs": "agree"}, "desorption": {"about": "Whole, by detailed balance with an ideal gas, assuming that every collision sticks with no barrier, on 15 sites a nm². It may react sooner. The adsorbate's atoms vibrate harmonically on a rigid slab, with imaginary modes and those under 50 cm⁻¹ raised to that, which understates the entropy of what is loosely bound.", "°C": [200, 300, 400], "rev-vdW-DF2_zero_point_change_on_adsorbing_eV": 0.02, "free_energy_of_adsorption_at_10_Pa_eV": {"rev-vdW-DF2": [0.18, 0.44, 0.71], "r²SCAN+rVV10": [0.03, 0.29, 0.56], "optB88-vdW": [0.17, 0.44, 0.7]}, "log10_rate_constant_per_s": {"rev-vdW-DF2": [5.8, 7.8, 9.2], "r²SCAN+rVV10": [4.2, 6.5, 8.1], "optB88-vdW": [5.7, 7.8, 9.2], "range": [1.6, 1.3, 1.1]}, "unbound_at_this_structure_or_too_weakly_bound_for_a_rate_in": ["RPBE"]}, "in_rev-vdW-DF2": {"bonded": "Al to 4 Al; C to 1 Al", "bonds_to_the_slab_Å": {"Al1–Al(s)": [2.81, 2.88, 3.02, 3.04], "C2–Al(s)": [2.14]}, "own_bonds_Å": {"Al1–C2": 2.26, "Al1–C6": 2.0, "Al1–C10": 1.99}, "bader_charge_e": -0.57, "bader_charges_e": {"Al1": 1.76, "C2": -0.89, "C6": -0.7, "C10": -0.69}, "work_function_eV": {"clean": 3.87, "with_it": 3.88}, "largest_move_of_a_slab_atom_Å": 0.36, "wavenumbers_cm-1": "45 81 88 98 118 125 140 147 162 183 196 268 367 528 538 561 601 611 659 662 689 1161 1167 1196 1375 1386 1390 1391 1394 1406 2892 2902 2907 2931 2977 2980 2991 2994 3008", "poses_and_their_eV_above_it_on_the_structures_mesh": [["Al to 4 Al; C to 1 Al", 0.0], ["Al to 3 Al; C to 1 Al (×2)", 0.12], ["Al to 4 Al and 1 Ni; C to 1 Al (×2)", 0.18]], "structure_Å": "Al1 0.00 0.00 2.24; C2 1.20 1.92 2.35; H3 0.55 1.86 3.24; H4 2.21 1.61 2.66; H5 1.22 3.01 2.17; C6 -1.67 0.43 3.24; H7 -2.22 1.32 2.89; H8 -1.41 0.61 4.30; H9 -2.37 -0.42 3.21; C10 1.29 -1.12 3.26; H11 1.37 -0.71 4.29; H12 0.91 -2.16 3.35; H13 2.31 -1.18 2.85; Al(s) -1.69 0.99 -0.08; Al(s) 1.65 -1.01 -0.07; Al(s) 0.99 1.69 0.23; Al(s) -0.97 -1.61 0.06"}, "doubts": ["Some of these results are doubtful; see the notes after them."], "notes_on_the_results": {"doubts": ["In DFT 1 of its 5 starts didn't stay whole, and the lowest of those became Al(CH3)2* + CH3*, so this minimum may be a high and short-lived one, whose energy is no guide to how strongly the face binds it."]}, "run_times": ["a search for a fragment's poses with the learned potential PET-MAD (103 atoms): 1,304 s on 16 vCPUs (AMD EPYC).", "relaxations with a learned potential, and not DFT (103 atoms): 18 s on one shared H100.", "rev-vdW-DF2 relaxation of a slab, 6 runs (90 to 103 atoms): 31 to 423 s each on 16 vCPUs (AMD EPYC, Intel Xeon).", "rev-vdW-DF2 single point on a slab, with a search for lower electronic states, 3 runs (90 to 103 atoms): 22 to 761 s each on 16 vCPUs (AMD EPYC, Intel Xeon).", "r²SCAN+rVV10 single point on a slab, with a search for lower electronic states, 2 runs (90 to 103 atoms): 209 to 274 s each on 16 vCPUs (AMD EPYC, Intel Xeon).", "optB88-vdW single point on a slab, with a search for lower electronic states, 2 runs (90 to 103 atoms): 116 to 123 s each on 16 vCPUs (Intel Xeon).", "RPBE single point on a slab, with a search for lower electronic states, 2 runs (90 to 103 atoms): 143 to 205 s each on 16 vCPUs (Intel Xeon).", "rev-vdW-DF2 force constants of an adsorbate by finite differences in the DFT code, 3 runs (103 atoms): 326 to 863 s each on 16 vCPUs (AMD EPYC, Intel Xeon)."]}